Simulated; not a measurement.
{"formula": "La2YCo", "space_group": "Pnma", "property": "orbital make-up of the electronic states", "method": {"name": "r²SCAN, with Löwdin's projections of the states", "program": "our DFT code", "known_error": "In our tests on 61 crystals, our DFT code and VASP agreed within 0.05 eV on a centre and 1 point on a share nine times in ten, but another choice of orbitals often changes a share by 10 to 60% of itself, and typically moves a centre by 0.1 eV, or by 0.3 for an early metal's d and 0.7 for a metal's p."}, "notes": ["Our DFT code projects the states on free atoms' orbitals, made orthogonal by Löwdin's method, and our own script averages over energy, so counts and shares are approximate.", "A shell's centre is the mean energy of the middle 80% of its filled states, over all its element's atoms, and its marks are the means around their 10% and 90% points. Its count includes its share of the bonds, so a formally empty shell has one too.", "Energies are from the Fermi level, and states are counted down to −12 eV, or −17 for La 5d and Y 4d. A shell may have gaps between its marks, so its centre is a mean and needn't be a level. Weight in a distant band can pull a mark far out, and the centre too.", "Densities of states are of both spins, and are converged to about 5%, except beside narrow peaks and in dips. Those at the Fermi level are averaged over about 0.1 eV, so beside a steep edge they take in its tail.", "The rest of the states lies in shells that aren't named, such as most elements' outer s, or in no orbital, as between the atoms. Most metals' empty p shells aren't projected on, so their neighbours' counts and shares take in part of that weight.", "The d shells of La and Y are wide enough to take in part of the neighbours' states, so their weight in the filled states and at the Fermi level can be too high.", "The f shell of La is empty in the free atom, so its count is mixed in from other states, and its weight in the filled states and at the Fermi level depends much on the projection.", "The remaining notes are on the crystal's structure and ground state.", "r²SCAN puts the magnetic metals Cr, Fe and Co too low in energy beside many of their compounds, so one that has been made can seem unstable, most of all where that element is among its competing phases.", "r²SCAN can give a metal moments that are too large, or that the real one lacks, and can choose the wrong order."], "caution": "The crystal's structure or ground state is in some doubt; see the notes after the results.", "values": {"filled_shells": {"La 5d": {"electrons_per_atom": 2.4, "centre_eV": -1.34, "lower_mark_eV": -2.7, "upper_mark_eV": -0.3}, "La 4f": {"electrons_per_atom": 0.1, "centre_eV": -1.06, "lower_mark_eV": -2.1, "upper_mark_eV": -0.2}, "Y 4d": {"electrons_per_atom": 1.9, "centre_eV": -1.23, "lower_mark_eV": -2.5, "upper_mark_eV": -0.2}, "Co 3d": {"electrons_per_atom": 7.9, "centre_eV": -1.58, "lower_mark_eV": -2.2, "upper_mark_eV": -0.8}}, "states_at_the_fermi_level_per_eV_per_atom": 0.95, "mean_states_per_eV_per_atom_in_ranges_from_the_fermi_level": {"−1.5 to 0 eV": 1.45, "−0.3 to 0 eV": 1.08, "0 to 0.3 eV": 1.03, "0 to 1.5 eV": 1.3}, "shares_at_the_fermi_level_percent": {"La 5d": 45, "Y 4d": 23, "Co 3d": 13, "La 4f": 5, "the rest": 14}, "states_at_the_fermi_level_per_eV_per_atom_of_its_element": {"La 5d": 0.86, "La 4f": 0.09, "Y 4d": 0.86, "Co 3d": 0.49}}, "structure": {"cell": {"a": 7.169, "b": 10.189, "c": 6.334}, "sites": [["La", "8d", 0.1687, 0.0738, 0.1792], ["Y", "4c", 0.0427, 0.25, 0.6621], ["Co", "4c", 0.3766, 0.25, 0.4387]], "relaxed_in": "r²SCAN", "starting_structure": "a calculated one from the Alexandria database"}, "ground_state": {"method": "r²SCAN", "program": "our DFT code", "energy_above_hull_meV_per_atom": 68, "magnetic_order": "antiferromagnetic", "kind_of_order_is_decided_in_this_method": false}, "notes_on_the_results": {"notes": ["Within 1.5 eV of the Fermi level the density of states, per eV and atom and averaged over about 0.1 eV, is highest (2.36) at −1.30 eV. It stays above half of that from −2.38 to −0.83 eV, which reaches beyond those 1.5 eV. Within 1.5 eV of the Fermi level it is lowest (0.93) at −0.05 eV.", "The remaining notes are on the crystal's structure and ground state.", "The magnetic order is undecided, since the lowest states are too close to rank with confidence."]}, "run_times": {"this_property": ["Our DFT code, r²SCAN single point with density of states, 4 runs (16 atoms, 693-point k-mesh for the density of states, spin-polarised): from 5.9 min (120 k-points) to 19 min (432 k-points) on 16 vCPUs, summing to 42 min."]}}